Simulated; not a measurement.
{"formula": "Li4Fe3V3W2O16", "space_group": "P1", "property": "Bader charges", "method": {"name": "r²SCAN+U (U = 2.5 eV on Fe, 1 eV on V and 3 eV on W), with Bader's analysis of the density", "program": "our DFT code", "known_error": "In our tests on over 100 crystals, our DFT code's and VASP's mean charges of an element differed by 0.01 e in the median, and by about 0.3 e at most, in perchlorates, where our DFT code's match a calculation with all the electrons."}, "notes": ["Sites are numbered by element in the order of the structure's list, and are given only where an element's atoms differ by 0.05 e or more.", "A Bader charge is not an oxidation state: in a salt it's usually smaller, and in an alloy it also counts how the atoms share the space.", "Our own script averages the atoms' charges, and gives any maximum of the density on a bond between two like atoms of a non-metal or metalloid to those atoms.", "The values leave out spin–orbit coupling.", "The remaining notes are on the crystal's structure and ground state.", "In our tests on oxides, the gap in r²SCAN with a U missed measured ones by 0.5 eV on average, and was about as often too wide as too narrow.", "r²SCAN+U can choose the wrong magnetic order, or give one to a crystal that really has none."], "caution": "The crystal's structure or ground state is in some doubt; see the notes after the results.", "structure": {"cell": {"a": 5.89, "b": 5.915, "c": 9.733, "alpha": 90.37, "beta": 90.6, "gamma": 119.67}, "sites": [["Li", "1a", 0, 0, 0], ["Li", "1a", 0.0151, 0.0076, 0.504], ["Li", "1a", 0.3398, 0.6646, 0.4226], ["Li", "1a", 0.67, 0.3276, 0.9237], ["Fe", "1a", 0.1784, 0.8284, 0.7278], ["Fe", "1a", 0.67, 0.835, 0.7269], ["Fe", "1a", 0.8239, 0.6523, 0.2306], ["V", "1a", 0.1922, 0.3468, 0.7353], ["V", "1a", 0.3516, 0.1708, 0.2284], ["V", "1a", 0.8403, 0.171, 0.2297], ["W", "1a", 0.3324, 0.6671, 1.0018], ["W", "1a", 0.6778, 0.3377, 0.5045], ["O", "1a", 0.0111, 0.0038, 0.8137], ["O", "1a", 0.0427, 0.5005, 0.8769], ["O", "1a", 0.1725, 0.8169, 0.1083], ["O", "1a", 0.1856, 0.3385, 0.1108], ["O", "1a", 0.3379, 0.6613, 0.6261], ["O", "1a", 0.3677, 0.1924, 0.5986], ["O", "1a", 0.4731, 0.5014, 0.8712], ["O", "1a", 0.4883, 0.954, 0.8868], ["O", "1a", 0.5259, 0.0435, 0.3595], ["O", "1a", 0.5267, 0.4788, 0.3598], ["O", "1a", 0.6626, 0.8204, 0.1092], ["O", "1a", 0.6703, 0.3228, 0.1226], ["O", "1a", 0.8401, 0.6593, 0.5836], ["O", "1a", 0.8532, 0.1947, 0.5971], ["O", "1a", 0.9657, 0.47, 0.3563], ["O", "1a", 1.0129, 1.0009, 0.3174]], "relaxed_in": "r²SCAN+U (U = 2.5 eV on Fe, 1 eV on V and 3 eV on W)", "starting_structure": "a calculated one from the Materials Project"}, "values": {"mean_charges_e": {"Li": 0.9, "Fe": 1.59, "V": 1.95, "W": 3.18, "O": -1.29}, "charges_of_unlike_sites_e": {"Fe1": 1.45, "Fe2": 1.46, "Fe3": 1.87, "O1": -1.36, "O2": -1.26, "O3": -1.27, "O4": -1.32, "O5": -1.34, "O6": -1.24, "O7": -1.29, "O8": -1.24, "O9": -1.3, "O10": -1.29, "O11": -1.31, "O12": -1.29, "O13": -1.21, "O14": -1.26, "O15": -1.29, "O16": -1.32}, "mean_basin_volumes_Å3": {"Li": 3.1, "Fe": 8.9, "V": 7.9, "W": 8.8, "O": 13.4}}, "ground_state": {"method": "r²SCAN+U", "program": "our DFT code", "energy_above_hull_meV_per_atom": 43, "magnetic_order": "ferrimagnetic", "kind_of_order_is_decided_in_this_method": false}, "notes_on_the_results": {"notes": ["The remaining notes are on the crystal's structure and ground state.", "The magnetic order is undecided, since the lowest states are too close to rank with confidence."]}, "run_times": {"this_property": ["Our DFT code, r²SCAN+U single point with Bader charges (28 atoms, 168 k-points, spin-polarised): 2.0 min on 16 vCPUs (AMD EPYC)."]}}